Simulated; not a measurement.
{"formula": "Sr2TiO4", "space_group": "I4/mmm", "property": "relaxed structure and ground state", "method": {"name": "HSEsol", "program": "dft", "in_general": "The crystal is relaxed with density functional theory in a plane-wave PAW code, using HSEsol, a hybrid of PBEsol with a quarter of exact exchange at short range, with spin. DFT starts from a learned potential's guess (PET-MAD or PET-OMat) where that lies near the starting structure, and from the starting structure too where the guess goes far. A few collinear magnetic orders are tried wherever a moment survives, and the relaxation keeps the starting symmetry unless such an order lowers it. All this is at 0 K, for perfectly ordered crystals, without zero-point energy, spin–orbit coupling, a Hubbard U or long-range dispersion forces. Here r²SCAN relaxes each crystal first and searches its magnetic orders. HSEsol then relaxes it again on a coarser k-mesh, and its energy is corrected to the usual mesh by the change that r²SCAN shows between the two. In HSE06, where we tested it, that leaves an error of about 2 meV per atom in an insulator, and up to 20 in a metal. Where both functionals give a crystal no moments and a gap of over 0.15 eV, and r²SCAN shows that the coarser mesh displaces its structure, that is corrected in the same way.", "caveats": ["HSEsol keeps HSE06's screening length, which HSE06's authors chose partly by its agreement with 13 solids' measured band gaps, and this crystal may have been among them."]}, "structure": {"cell": {"a": 3.849, "c": 12.436}, "sites": [["Sr", "4e", 0, 0, 0.3547], ["Ti", "2a", 0, 0, 0], ["O", "4c", 0, 0.5, 0], ["O", "4e", 0, 0, 0.1577]], "relaxed_in": "HSEsol", "starting_structure": "a measured one from the Crystallography Open Database", "before_relaxation": {"space_group": "I4/mmm", "cell": {"a": 3.884, "c": 12.6}, "sites": [["Sr", "4e", 0, 0, 0.355], ["Ti", "2a", 0, 0, 0], ["O", "4c", 0, 0.5, 0], ["O", "4e", 0, 0, 0.152]]}}, "values": {"volume_Å3_per_atom": 13.16, "density_g_per_cm3": 5.18, "formation_energy_eV_per_atom": -3.271, "band_gap_eV": 3.56, "least_direct_gap_eV": 3.73, "magnetic_order": "none"}, "measured": ["Measured at an unlisted temperature: a = 3.884 Å and c = 12.600 Å (Miwa et al., Journal of the European Ceramic Society, 2007; COD 1517788). The relaxed volume is 3.1% smaller. In the measured cell, the relaxed fractional coordinates put every atom within 0.08 Å of its measured place."], "notes_on_the_results": {"notes": ["Relaxed Sr₂TiO₄: space group I4/mmm, 7 atoms in the primitive cell, 13.16 Å³ per atom, 5.18 g/cm³", "Neighbours: Sr has 9 O (1 at 2.45, 4 at 2.64 and 4 at 2.73 Å). Ti has 6 O (4 at 1.92 and 2 at 1.96 Å) [TiO₆ octahedron]. O1 has 2 Ti at 1.92 Å (180° apart) and 4 Sr at 2.64 Å. O2 has 1 Ti at 1.96 Å and 5 Sr (1 at 2.45 and 4 at 2.73 Å). The shortest Sr–Ti distance is 3.27 Å, Sr–Sr 3.61 Å and Ti–Ti 3.85 Å.", "Formation energy: −3.271 eV per atom, from fcc Sr (space group Fm-3m, ferromagnetic in the lowest state that our search found in HSEsol, unlike the real metal), ω-Ti (space group P6/mmm, ferrimagnetic in the lowest state that our search found in HSEsol, unlike the real metal; HSEsol puts this form 27 meV per atom lower than hcp Ti) and O₂ molecules.", "Magnetism: no moments.", "r²SCAN had relaxed the crystal to 13.59 Å³ per atom.", "Band gap (HSEsol): 3.56 eV, indirect, from the zone-boundary point k = (0.5, 0.5, 0) to Γ. The least direct gap is 3.73 eV, at Γ. On this structure r²SCAN's gap is 2.52 eV, and its least direct gap is 2.66 eV. Here k is in the reciprocal axes of the conventional cell."]}, "run_times": {"this_calculation": ["r²SCAN single point, 4 runs (7 atoms): from 2 s (75 k-points) to 8 s (100 k-points, spin-polarised) on 4 vCPUs, summing to 16 s.", "r²SCAN relaxation (7 atoms, 100 k-points, 5 steps): 25 s on 4 vCPUs (Intel Xeon).", "HSEsol relaxation (7 atoms, 75 k-points, 6 steps): 39 s on 16 vCPUs (Intel Xeon).", "r²SCAN single point with band energies, 2 runs (7 atoms, 100 k-points): 2 s (bands at 7 k-points) and 3 s (bands at 65 k-points) on 4 vCPUs (AMD EPYC).", "HSEsol single point with band energies (7 atoms, 147 k-points, bands at 3 k-points): 19 s on 16 vCPUs (Intel Xeon).", "Together these used 19 vCPU-minutes."]}}